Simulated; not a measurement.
{"formula": "AsP3O9", "space_group": "Cc", "property": "orbital make-up of the electronic states", "method": {"name": "r²SCAN, with Löwdin's projections of the states", "program": "our DFT code", "known_error": "In our tests on 61 crystals, our DFT code and VASP agreed within 0.05 eV on a centre and 1 point on a share nine times in ten, but another choice of orbitals often changes a share by 10 to 60% of itself, and typically moves a centre by 0.1 eV, or by 0.3 for an early metal's d and 0.7 for a metal's p."}, "notes": ["Our DFT code projects the states on free atoms' orbitals, made orthogonal by Löwdin's method, and our own script averages over energy, so counts and shares are approximate.", "A shell's centre is the mean energy of the middle 80% of its filled states, over all its element's atoms, and its marks are the means around their 10% and 90% points. Its count includes its share of the bonds, so a formally empty shell has one too.", "Energies are from the valence-band top, and states are counted down to −12 eV, or −17 for As 4s. A shell may have gaps between its marks, so its centre is a mean and needn't be a level. Weight in a distant band can pull a mark far out, and the centre too.", "The shares of the highest filled and the lowest empty state are means over any states that are degenerate with them. Those within 0.3 eV can differ, since a flatter band nearby can outweigh that state.", "The rest of the states lies in shells that aren't named, such as most elements' outer s, or in no orbital, as between the atoms.", "The remaining notes are on the crystal's structure and ground state.", "The gap in r²SCAN is typically 20 to 30% too narrow, by our tests."], "caution": "Some of these results are doubtful; see the notes after them.", "structure": {"cell": {"a": 13.294, "b": 6.799, "c": 9.454, "beta": 128.95}, "sites": [["As", "4a", 0, 0.2526, 0], ["P", "4a", 0.1352, 0.0749, 0.8059], ["P", "4a", 0.2325, 0.4139, 0.7127], ["P", "4a", 0.3538, 0.1062, 0.6594], ["O", "4a", 0.0291, 0.0863, 0.8154], ["O", "4a", 0.1304, 0.0881, 0.1912], ["O", "4a", 0.1424, 0.424, 0.0827], ["O", "4a", 0.145, 0.2759, 0.7321], ["O", "4a", 0.2563, 0.2884, 0.5906], ["O", "4a", 0.2714, 0.0536, 0.0025], ["O", "4a", 0.3522, 0.4682, 0.8923], ["O", "4a", 0.3881, 0.0346, 0.8318], ["O", "4a", 0.4669, 0.1605, 0.6652]], "relaxed_in": "r²SCAN", "starting_structure": "a calculated one from the Alexandria database"}, "values": {"filled_shells": {"As 4s": {"electrons_per_atom": 1.7, "centre_eV": -7.06, "lower_mark_eV": -12.4, "upper_mark_eV": -0.1}, "As 4p": {"electrons_per_atom": 1.4, "centre_eV": -5.76, "lower_mark_eV": -7.9, "upper_mark_eV": -1.7}, "P 3p": {"electrons_per_atom": 1.1, "centre_eV": -6.49, "lower_mark_eV": -10.4, "upper_mark_eV": -2.4}, "O 2p": {"electrons_per_atom": 4.9, "centre_eV": -3.76, "lower_mark_eV": -8.2, "upper_mark_eV": -1.3}}, "shares_within_0.3_eV_of_the_valence_band_top_percent": {"O 2p": 67, "As 4s": 21, "As 4p": 4, "P 3p": 3, "the rest": 5}, "shares_within_0.3_eV_of_the_conduction_band_bottom_percent": {"As 4p": 56, "O 2p": 12, "P 3p": 5, "As 4s": 1, "the rest": 26}, "shares_of_the_highest_filled_state_percent": {"O 2p": 69, "As 4s": 20, "As 4p": 4, "P 3p": 2, "the rest": 5}, "shares_of_the_lowest_empty_state_percent": {"As 4p": 54, "O 2p": 11, "P 3p": 3, "the rest": 32}}, "ground_state": {"method": "r²SCAN", "program": "our DFT code", "energy_above_hull_meV_per_atom": 12, "magnetic_order": "none"}, "notes_on_the_results": {"notes": ["What a shell has below the lowest energy that is counted, as in the 2s bands of N, O and F, is left out, so its count can be short. That limit may run through a band here, so the marks and centres of P 3p may depend on it."]}, "run_times": {"this_property": ["Our DFT code, r²SCAN single point with density of states (26 atoms, 5×5×5 k-mesh, 10×10×10 k-mesh for the density of states): 2.7 min on 16 vCPUs (AMD EPYC)."]}}